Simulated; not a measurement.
{"formula": "Pb2In3SbS8", "space_group": "R3m", "property": "relaxed structure and formation energy", "method": {"name": "r²SCAN+rVV10", "program": "dft"}, "notes": ["A learned potential took the relaxation's first steps, and DFT finished it. No distortion of lower symmetry was looked for, except any that an order of spins or orbitals brings, so the crystal may be unstable against one.", "The values with spin–orbit coupling rest on a further run, with no atom moved. All the others leave it out. In our tests on four compounds of Pb, formation energies lay 0.12 eV per atom below measured enthalpies on average without the coupling, and 0.03 below with it.", "The hull is built from a list of measured and predicted phases of these elements, in the same method. Most of those were relaxed by a learned potential and then loosely by DFT, which in a few left the potential's cell as it was.", "Without spin–orbit coupling, which lowers free atoms of Tl, Pb, Bi and Po, the cohesive energy is too high.", "A label such as Pb1 counts that element's sites, in the structure's order.", "The formation energy is relative to fcc Pb, fcc In, rhombohedral Sb and orthorhombic S₈.", "Our list of phases has no other structure of this formula, so none was compared.", "Without spin–orbit coupling, a narrow gap in r²SCAN+rVV10 of a compound of Sb, Te, Hg or Tl can be too wide as well as too narrow."], "structure": {"cell": {"a": 7.628, "c": 22.421}, "sites": [["Pb", "3a", 0, 0, 0], ["Pb", "3a", 0, 0, 0.3574], ["In", "9b", 0.1643, 0.8357, 0.2035], ["Sb", "3a", 0, 0, 0.7537], ["S", "3a", 0, 0, 0.1435], ["S", "3a", 0, 0, 0.5908], ["S", "9b", 0.1631, 0.8369, 0.465], ["S", "9b", 0.1752, 0.8248, 0.939]], "relaxed_in": "r²SCAN+rVV10", "before_relaxation": {"source": "a calculated one from the Alexandria database", "space_group": "R3m", "cell": {"a": 7.757, "c": 22.592}, "sites": [["Pb", "3a", 0, 0, 0], ["Pb", "3a", 0, 0, 0.3601], ["In", "9b", 0.1639, 0.8361, 0.2055], ["Sb", "3a", 0, 0, 0.757], ["S", "3a", 0, 0, 0.1451], ["S", "3a", 0, 0, 0.592], ["S", "9b", 0.1632, 0.8368, 0.4674], ["S", "9b", 0.1771, 0.8229, 0.9415]]}}, "values": {"formation_energy_eV_per_atom": -0.601, "energy_above_hull_meV_per_atom": 84, "cohesive_energy_eV_per_atom": 3.57, "band_gap_eV": 1.16, "gap_is_direct": false, "least_direct_gap_eV": 1.86, "density_g_per_cm3": 5.01, "volume_Å3_per_atom": 26.9, "magnetic_order": "none", "formation_energy_with_spin_orbit_eV_per_atom": -0.567, "band_gap_with_spin_orbit_eV": 1.06, "least_direct_gap_with_spin_orbit_eV": 1.76, "dimensions_of_bonding": 3, "is_polar": true, "nearest_neighbours_Å": {"Sb–S": 2.46, "In–S": 2.54, "Pb–S": 2.69}, "neighbours": {"Pb1": "4 S (3 at 2.69 and 1 at 3.22 Å) [PbS₄, with angles of 96 and 121°]", "Pb2": "6 S (3 at 2.83 and 3 at 3.23 Å)", "In": "6 S at 2.54 to 2.72 Å [InS₆ octahedron, angles 85 to 96°]", "Sb": "3 S at 2.46 Å [SbS₃ trigonal pyramid]", "S1": "3 In at 2.55 Å and 1 Pb at 3.22 Å", "S2": "3 In at 2.54 Å", "S3": "1 Sb at 2.46 Å, 2 In at 2.72 Å and 1 Pb at 3.23 Å", "S4": "2 In at 2.63 Å and 2 Pb at 2.69 and 2.83 Å"}, "shortest_distances_of_other_pairs_Å": {"In–In": 3.76}, "lowest_mixture_of_other_formulas": [{"formula": "PbIn2S4", "space_group": "Pnma", "share_of_atoms": 0.75, "formation_energy_eV_per_atom": -0.769, "structure_is_from": "the Materials Project"}, {"formula": "Pb5Sb8S17", "space_group": "C2/c", "share_of_atoms": 0.134, "formation_energy_eV_per_atom": -0.448, "structure_is_from": "the Materials Project"}, {"formula": "Pb3Sb8S15", "space_group": "C2/c", "share_of_atoms": 0.116, "formation_energy_eV_per_atom": -0.41, "structure_is_from": "the Materials Project"}], "energy_above_that_mixture_meV_per_atom": 84}, "notes_on_the_results": {"notes": ["Through its 4 S, Pb1 shares corners with 3 Pb (Pb–S–Pb 107°) and 9 In. Through its 6 S, Pb2 shares edges with 6 In, and corners with 3 Pb (Pb–S–Pb 107°) and 3 Sb. Through its 6 S, In shares edges with 2 Pb and 4 In, and corners with 3 Pb and 2 Sb. Through its 3 S, Sb shares corners with 3 Pb and 6 In.", "No moments survive from a start with parallel spins.", "The band gap is indirect, from a point near k = (0.02, 0.13, 1.47) to Γ. The least direct gap lies at a point near k = (0, 0.1, 1.04). Here k is in the reciprocal axes of the conventional cell."], "on_the_method": {"known_error": "On compounds with a large volume per atom in our tests, it missed measured formation enthalpies by 0.06 eV per atom and volumes by 1.7% on average. Its competing phases and elements may have used any of our builds. Put on one zero, their energies agreed within 0.13 meV per atom in nine of ten, but about one magnetic run in fifty ended in another state."}}, "run_times": {"relaxation_and_ground_state": ["The learned potential PET-MAD, first guess at the structure, which DFT may not use (14 atoms): 17 s on 4 vCPUs (AMD EPYC).", "r²SCAN+rVV10 single point, 2 runs (14 atoms): 6 s (16 k-points) and 11 s (25 k-points, spin-polarised) on 4 vCPUs (AMD EPYC).", "r²SCAN+rVV10 relaxation (14 atoms, 25 k-points, 9 steps): 15 s on 4 vCPUs (AMD EPYC).", "r²SCAN+rVV10 relaxation (14 atoms, 100 k-points, 2 steps): 11 s on 16 vCPUs (Intel Xeon).", "r²SCAN+rVV10 single point with band energies, 2 runs (14 atoms, 25 k-points): 14 s (bands at 36 k-points) and 31 s (bands at 39 k-points) on 16 vCPUs (Intel Xeon).", "r²SCAN+rVV10 single point with band energies (14 atoms, 25 k-points, bands at 18 k-points): 10 s on 4 vCPUs (AMD EPYC).", "r²SCAN+rVV10+SOC single point with band energies (14 atoms, 16 k-points, bands at 12 k-points): 20 s on 16 vCPUs (Intel Xeon).", "Together these used 24 vCPU-minutes."]}}